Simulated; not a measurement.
{"formula": "ScGeO", "space_group": "P4/nmm", "property": "surface energy and work function", "of": {"face": "(1 0 0)", "termination": "half a plane of ScGeO, with ScGeO at 1.86 Å beneath it as cut"}, "method": {"name": "r²SCAN on a slab", "program": "dft", "known_error": "In our r²SCAN tests, work functions were 0.2 eV too low on average and up to 0.7 (37 faces of 16 crystals), and five elements' mean surface energies within 21% of measurement; compounds' are untested."}, "notes": ["The surface stress is rough: in our test on one face of a metal, it went from 0.8 to 1.9 N/m with the mesh and the thickness.", "The cut leaves half of one plane on each side, and a face that ends in a whole plane can have very different values.", "The cut breaks 7.9 Ge–Ge (2.62 Å), 7.9 Sc–Ge (3.07 Å), 7.9 Sc–O (2.09 Å) and 7.9 Sc–Sc (3.25 Å) bonds per nm², for the two new faces together.", "The slab is bare and stoichiometric. A learned potential (PET-OMat) chose its cut and starting positions, from which r²SCAN relaxed it. A reconstruction may have been missed, and no other thickness was tried."], "values": {"surface_energy_J_per_m2": 1.06, "work_function_eV": 3.78, "tensile_surface_stress_averaged_over_directions_N_per_m": 1.0, "outer_atoms_move_out_from_slab_middle_A": {"Sc": -0.22, "Ge": -0.11, "O": -0.11}}, "structure": {"origin_choice": 2, "cell": {"a": 3.71, "c": 6.811}, "sites": [["Sc", "2c", 0.25, 0.25, 0.3596], ["Ge", "2a", 0.75, 0.25, 0], ["O", "2b", 0.75, 0.25, 0.5]], "relaxed_in": "r²SCAN", "starting_structure": "a calculated one from the Alexandria database", "slab": {"atoms": 48, "thickness_A": 14.8, "surface_cell": {"a": 3.71, "b": 13.62, "gamma": 90.0}}}, "ground_state": {"method": "r²SCAN", "program": "dft", "energy_above_hull_meV_per_atom": 88, "magnetic_order": "none"}, "notes_on_the_results": {"notes": ["Another cut of this face gives 1.11 J/m²."]}, "run_times": {"this_property": ["The learned potential PET-OMat, first guess at the structure, which DFT may not use (6 atoms): 9 s on 4 vCPUs (Intel Xeon).", "The learned potential PET-OMat, screening and relaxations of candidate slabs, 3 runs (at most 112 atoms): from 42 s (1 face) to 1.9 min (13 faces) on 16 vCPUs, summing to 3.5 min.", "r²SCAN relaxation in a fixed cell (30 atoms, 50 k-points, cell with vacuum, 5 steps): 30 s on 16 vCPUs (AMD EPYC).", "r²SCAN single point, 2 runs: 13 s (12 atoms, 1,080 k-points) and 32 s (30 atoms, 105 k-points, cell with vacuum) on 16 vCPUs (AMD EPYC).", "r²SCAN single point, 2 runs: 25 s (12 atoms, 1,200 k-points) and 45 s (6 atoms, 2,100 k-points) on 4 vCPUs (Intel Xeon).", "r²SCAN relaxation in a fixed cell, 4 runs (cell with vacuum): from 23 s (12 atoms, 100 k-points, 5 steps) to 49 s (48 atoms, 30 k-points, 6 steps) on 16 vCPUs, summing to 2.1 min.", "r²SCAN single point, 3 runs: from 24 s (6 atoms, 2,250 k-points) to 55 s (12 atoms, 225 k-points, cell with vacuum) on 4 vCPUs (Intel Xeon), summing to 2.0 min.", "r²SCAN single point, 3 runs (cell with vacuum): from 14 s (24 atoms, 120 k-points) to 2.5 min (48 atoms, 60 k-points) on 16 vCPUs, summing to 3.0 min.", "Together these used 2.9 vCPU-hours.", "These runs were for 5 cuts of its faces together."]}}